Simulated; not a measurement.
{"pair": "Ga–Xe", "atomic_numbers": [31, 54], "series": ["Short-range repulsion between Ga and another atom", "Short-range repulsion between Xe and another atom"], "about": "The energy of two neutral atoms as they're pushed together, over that of the separate atoms in the same method. It sets how an ion scatters and slows in plasma etching, sputtering and implantation. Each value is that of the lowest electronic state found with the nuclei at rest. A real collision can be too fast to stay in that state, and can eject electrons, and in a solid the neighbours change the last few eV.", "method": "All-electron calculations in PySCF, spin-unrestricted, with scalar relativity (spin-free X2C), Gaussian nuclei, density fitting and no spin–orbit coupling. The basis is Dyall's uncontracted all-electron triple-zeta one, to which we added even-tempered diffuse functions, and d and f functions in its gaps. It has no counterpoise correction. Of the functionals, r²SCAN is the main one, and only ωB97M-V has a term for dispersion.", "search": "At each distance r²SCAN searched the spins and the numbers of filled σ, π, δ and φ orbitals, in the like double-zeta basis, with real orbitals and the symmetry C2v. It moved one electron at a time, tried the neighbouring distances' configurations and orbitals, and tried opposite spins on the two atoms. The other methods ranked up to twelve of its configurations within 2 eV of its lowest, in that basis. Its own lowest few and each of theirs were then run in the triple-zeta basis, where each method gives its lowest. They all start from r²SCAN's orbitals, so they can miss a state that it puts higher or lacks, as where Hartree–Fock would part the two spins further, or slide into another of the same symmetry. No solution's stability was tested, so one may be a saddle point, and too high. For each free atom, up to eight within 2 eV were run in every method. A d-block atom was also run from every high-spin filling of its s and d orbitals, and of their hybrids. Under about 100 eV, Hartree–Fock then made a like search of its own for the pair, and gives the lower of its two results. MP2 and CCSD(T) weren't run on that search's states.", "correlated_methods": "CCSD(T) is unrestricted MP2 in the triple-zeta basis, plus the difference between CCSD(T) and MP2 in the double-zeta one, without its highest empty orbitals. For the pair it's the lowest over the configurations that are lowest in r²SCAN, ωB97M-V or MP2. A run with an amplitude over 0.6 has broken down, and isn't counted, for the pair or for an atom. CCSD(T) also needs the same Hartree–Fock determinant in both bases. So under 100 eV it isn't given where a jump in the difference between their MP2 correlation energies suggests otherwise, as at about 0.2% of points. MP2 and CCSD(T) correlate the outer 31 of the 85 electrons, and are given only at distances where a gap still lies between those and the rest. In MP2 tests of four heavy pairs that freeze shallow shells, that raised the repulsion by up to 4% at 20 to 110 eV, and by up to 16% at a few eV.", "formulas": "ZBL, Kr–C and Molière aren't calculations of this pair. They're the general screened Coulomb formulas that simulators of sputtering and implantation use, with the last two on Firsov's screening length, as in SDTrimSP's manual (Mutzke et al., report IPP 2019-02).", "numerical_checks": "A sample of 89 pairs was searched again, about twice as widely. Atoms with open d shells are the hardest to search, and there is one such atom in 39 of those pairs, and two in 14. Of the sample's 1845 distances, the second search was over 0.05 eV lower at 5 (at worst by 0.08 eV, for Mg–La at 2.2 Å, or 4% of its energy of 2.11 eV), and the first at 4 (at worst by 0.12 eV, for Br–Zr at 2 Å, or 7.1% of its energy of -1.67 eV). At 24 test geometries of 12 pairs, a much finer grid, exact integrals on the same density, and dropping fewer nearly dependent functions each moved r²SCAN's repulsion by at most 0.004 eV, and at most 0.7%.", "lab_check": "This sort of pair hasn't been checked against measurements, which we have only for pairs of noble gases. Pairs of noble gases missed our check against 26 curves of 14 pairs, which were fitted to the scattering of fast beams between 1954 and 1974, and mostly come from one review (Leonas, Sov. Phys. Usp. 15, 266 (1973)). At the middles of those curves, from 0.4 to 78 eV, r²SCAN's closest approach is off by a mean 5.4% (the mark was 5%, the signed mean is +3.7% and the worst 13%), CCSD(T)'s by 5.4% and the ZBL formula's by 9.7%. In its changes between pairs, of a mean 0.61 Å, r²SCAN is off by 21% (the mark was a third), with the right sign in 219 of the 222 over 0.1 Å.", "free_atoms_in_r²SCAN": {"Ga": {"spin": 1, "highest_filled_level_eV": -3.18}, "Xe": {"spin": 0, "highest_filled_level_eV": -8.59}}, "energies_eV": [{"distance_Å": 0.3, "r²SCAN": 9959.9, "LDA": 9934.2, "PBE0": 9953.8, "ωB97M-V": 9959.7, "Hartree–Fock": 9972.0, "ZBL": 10315.3, "Kr–C": 9823.6, "Molière": 10410.5}, {"distance_Å": 0.35, "r²SCAN": 6728.2, "LDA": 6706.7, "PBE0": 6724.0, "ωB97M-V": 6729.2, "Hartree–Fock": 6741.5, "ZBL": 6915.4, "Kr–C": 6579.2, "Molière": 7291.5}, {"distance_Å": 0.4, "r²SCAN": 4733.2, "LDA": 4715.5, "PBE0": 4730.6, "ωB97M-V": 4734.9, "Hartree–Fock": 4748.0, "ZBL": 4798.1, "Kr–C": 4549.4, "Molière": 5267.1}, {"distance_Å": 0.45, "r²SCAN": 3330.7, "LDA": 3317.6, "PBE0": 3328.5, "ωB97M-V": 3332.3, "Hartree–Fock": 3339.1, "ZBL": 3421.9, "Kr–C": 3228.0, "Molière": 3889.2}, {"distance_Å": 0.5, "r²SCAN": 2396.9, "LDA": 2386.2, "PBE0": 2395.6, "ωB97M-V": 2398.7, "Hartree–Fock": 2405.1, "ZBL": 2495.6, "Kr–C": 2339.9, "Molière": 2918.7}, {"distance_Å": 0.6, "r²SCAN": 1342.6, "LDA": 1334.3, "PBE0": 1342.0, "ωB97M-V": 1344.7, "Hartree–Fock": 1351.4, "ZBL": 1398.7, "Kr–C": 1294.4, "Molière": 1700.9}, {"distance_Å": 0.7, "r²SCAN": 801.4, "LDA": 795.0, "PBE0": 801.2, "ωB97M-V": 803.3, "Hartree–Fock": 809.4, "MP2": 804.4, "CCSD(T)": 805.2, "ZBL": 826.1, "Kr–C": 754.9, "Molière": 1022.9}, {"distance_Å": 0.8, "r²SCAN": 487.8, "LDA": 482.7, "PBE0": 487.9, "ωB97M-V": 489.6, "Hartree–Fock": 494.9, "MP2": 489.3, "CCSD(T)": 490.5, "ZBL": 507.3, "Kr–C": 457.7, "Molière": 628.8}, {"distance_Å": 0.9, "r²SCAN": 299.6, "LDA": 295.7, "PBE0": 299.9, "ωB97M-V": 301.1, "Hartree–Fock": 305.1, "MP2": 300.2, "CCSD(T)": 301.2, "ZBL": 321.2, "Kr–C": 285.5, "Molière": 392.8}, {"distance_Å": 1.0, "r²SCAN": 189.2, "LDA": 186.1, "PBE0": 189.5, "ωB97M-V": 190.4, "Hartree–Fock": 193.3, "MP2": 189.3, "CCSD(T)": 190.1, "ZBL": 208.6, "Kr–C": 182.0, "Molière": 248.5}, {"distance_Å": 1.1, "r²SCAN": 123.7, "LDA": 121.2, "PBE0": 124.0, "ωB97M-V": 124.7, "Hartree–Fock": 127.1, "MP2": 123.6, "CCSD(T)": 124.3, "ZBL": 138.5, "Kr–C": 117.9, "Molière": 158.8}, {"distance_Å": 1.2, "r²SCAN": 83.36, "LDA": 81.26, "PBE0": 83.66, "ωB97M-V": 84.21, "Hartree–Fock": 86.39, "MP2": 83.15, "CCSD(T)": 83.81, "ZBL": 93.71, "Kr–C": 77.33, "Molière": 102.3}, {"distance_Å": 1.3, "r²SCAN": 57.36, "LDA": 55.54, "PBE0": 57.64, "ωB97M-V": 58.08, "Hartree–Fock": 60.14, "MP2": 57.14, "CCSD(T)": 57.77, "ZBL": 64.55, "Kr–C": 51.22, "Molière": 66.38}, {"distance_Å": 1.4, "r²SCAN": 39.96, "LDA": 38.36, "PBE0": 40.22, "ωB97M-V": 40.57, "Hartree–Fock": 42.53, "MP2": 39.76, "CCSD(T)": 40.35, "ZBL": 45.19, "Kr–C": 34.18, "Molière": 43.33}, {"distance_Å": 1.5, "r²SCAN": 28.04, "LDA": 26.63, "PBE0": 28.26, "ωB97M-V": 28.55, "Hartree–Fock": 30.37, "MP2": 27.88, "CCSD(T)": 28.41, "ZBL": 32.11, "Kr–C": 22.96, "Molière": 28.43}, {"distance_Å": 1.6, "r²SCAN": 19.76, "LDA": 18.53, "PBE0": 19.96, "ωB97M-V": 20.2, "Hartree–Fock": 21.85, "MP2": 19.66, "CCSD(T)": 20.11, "ZBL": 23.12, "Kr–C": 15.5, "Molière": 18.73}, {"distance_Å": 1.8, "r²SCAN": 9.908, "LDA": 8.987, "PBE0": 10.08, "ωB97M-V": 10.25, "Hartree–Fock": 11.56, "MP2": 9.924, "CCSD(T)": 10.24, "ZBL": 12.43, "Kr–C": 7.159, "Molière": 8.227}, {"distance_Å": 2.0, "r²SCAN": 5.012, "LDA": 4.311, "PBE0": 5.151, "ωB97M-V": 5.295, "Hartree–Fock": 6.308, "MP2": 5.103, "CCSD(T)": 5.313, "ZBL": 6.944, "Kr–C": 3.35, "Molière": 3.659}, {"distance_Å": 2.2, "r²SCAN": 2.528, "LDA": 1.978, "PBE0": 2.638, "ωB97M-V": 2.76, "Hartree–Fock": 3.56, "MP2": 2.645, "CCSD(T)": 2.791, "ZBL": 4.002, "Kr–C": 1.584, "Molière": 1.643}, {"distance_Å": 2.4, "r²SCAN": 1.246, "LDA": 0.804, "PBE0": 1.328, "ωB97M-V": 1.428, "Hartree–Fock": 2.065, "MP2": 1.356, "CCSD(T)": 1.464, "ZBL": 2.362, "Kr–C": 0.755, "Molière": 0.744}, {"distance_Å": 2.6, "r²SCAN": 0.583, "LDA": 0.223, "PBE0": 0.64, "ωB97M-V": 0.713, "Hartree–Fock": 1.219, "MP2": 0.668, "CCSD(T)": 0.751, "ZBL": 1.419, "Kr–C": 0.363, "Molière": 0.339}, {"distance_Å": 2.8, "r²SCAN": 0.245, "LDA": -0.048, "PBE0": 0.282, "ωB97M-V": 0.329, "Hartree–Fock": 0.725, "MP2": 0.3, "CCSD(T)": 0.365, "ZBL": 0.865, "Kr–C": 0.175, "Molière": 0.156}, {"distance_Å": 3.0, "r²SCAN": 0.079, "LDA": -0.156, "PBE0": 0.103, "ωB97M-V": 0.126, "Hartree–Fock": 0.431, "MP2": 0.108, "CCSD(T)": 0.158, "ZBL": 0.532, "Kr–C": 0.085, "Molière": 0.072}, {"distance_Å": 3.25, "r²SCAN": -0.009, "LDA": -0.182, "PBE0": 0.005, "ωB97M-V": 0.007, "Hartree–Fock": 0.223, "MP2": -0.003, "CCSD(T)": 0.032, "ZBL": 0.293, "Kr–C": 0.035, "Molière": 0.027}], "closest_approach": {"about": "The turning point of a head-on collision with that energy in the centre-of-mass frame, by interpolating each method's energies.", "values": [{"energy_eV": 1, "distance_Å": {"r²SCAN": 2.46, "LDA": 2.355, "PBE0": 2.48, "ωB97M-V": 2.505, "Hartree–Fock": 2.676, "MP2": 2.488, "CCSD(T)": 2.515, "ZBL": 2.741, "Kr–C": 2.324, "Molière": 2.325}, "formulas'_errors_in_%_of_r²SCAN's_distance": {"ZBL": 11.4, "Kr–C": -5.5, "Molière": -5.5}, "of_the_methods_but_Hartree–Fock": {"spread_in_%_of_r²SCAN's_distance": 6.5, "against_ZBL": "all stop the atoms closer together"}}, {"energy_eV": 3, "distance_Å": {"r²SCAN": 2.15, "LDA": 2.095, "PBE0": 2.162, "ωB97M-V": 2.174, "Hartree–Fock": 2.262, "MP2": 2.162, "CCSD(T)": 2.178, "ZBL": 2.308, "Kr–C": 2.029, "Molière": 2.049}, "formulas'_errors_in_%_of_r²SCAN's_distance": {"ZBL": 7.3, "Kr–C": -5.6, "Molière": -4.7}, "of_the_methods_but_Hartree–Fock": {"spread_in_%_of_r²SCAN's_distance": 3.8, "against_ZBL": "all stop the atoms closer together"}}, {"energy_eV": 10, "distance_Å": {"r²SCAN": 1.797, "LDA": 1.77, "PBE0": 1.802, "ωB97M-V": 1.807, "Hartree–Fock": 1.847, "MP2": 1.798, "CCSD(T)": 1.807, "ZBL": 1.873, "Kr–C": 1.713, "Molière": 1.752}, "formulas'_errors_in_%_of_r²SCAN's_distance": {"ZBL": 4.2, "Kr–C": -4.7, "Molière": -2.5}, "of_the_methods_but_Hartree–Fock": {"spread_in_%_of_r²SCAN's_distance": 2.1, "against_ZBL": "all stop the atoms closer together"}}, {"energy_eV": 30, "distance_Å": {"r²SCAN": 1.481, "LDA": 1.467, "PBE0": 1.483, "ωB97M-V": 1.486, "Hartree–Fock": 1.504, "MP2": 1.479, "CCSD(T)": 1.484, "ZBL": 1.52, "Kr–C": 1.433, "Molière": 1.487}, "formulas'_errors_in_%_of_r²SCAN's_distance": {"ZBL": 2.7, "Kr–C": -3.3, "Molière": 0.4}, "of_the_methods_but_Hartree–Fock": {"spread_in_%_of_r²SCAN's_distance": 1.3, "against_ZBL": "all stop the atoms closer together"}}, {"energy_eV": 100, "distance_Å": {"r²SCAN": 1.153, "LDA": 1.147, "PBE0": 1.154, "ωB97M-V": 1.155, "Hartree–Fock": 1.161, "MP2": 1.153, "CCSD(T)": 1.154, "ZBL": 1.183, "Kr–C": 1.139, "Molière": 1.205}, "formulas'_errors_in_%_of_r²SCAN's_distance": {"ZBL": 2.6, "Kr–C": -1.2, "Molière": 4.5}, "of_the_methods_but_Hartree–Fock": {"spread_in_%_of_r²SCAN's_distance": 0.7, "against_ZBL": "all stop the atoms closer together"}}, {"energy_eV": 300, "distance_Å": {"r²SCAN": 0.9, "LDA": 0.897, "PBE0": 0.9, "ωB97M-V": 0.901, "Hartree–Fock": 0.904, "MP2": 0.9, "CCSD(T)": 0.901, "ZBL": 0.915, "Kr–C": 0.889, "Molière": 0.959}, "formulas'_errors_in_%_of_r²SCAN's_distance": {"ZBL": 1.7, "Kr–C": -1.2, "Molière": 6.5}, "of_the_methods_but_Hartree–Fock": {"spread_in_%_of_r²SCAN's_distance": 0.4, "against_ZBL": "all stop the atoms closer together"}}, {"energy_eV": 1000, "distance_Å": {"r²SCAN": 0.656, "LDA": 0.655, "PBE0": 0.656, "ωB97M-V": 0.657, "Hartree–Fock": 0.658, "ZBL": 0.663, "Kr–C": 0.647, "Molière": 0.705}, "formulas'_errors_in_%_of_r²SCAN's_distance": {"ZBL": 1.0, "Kr–C": -1.4, "Molière": 7.4}, "of_the_methods_but_Hartree–Fock": {"spread_in_%_of_r²SCAN's_distance": 0.3, "against_ZBL": "all stop the atoms closer together"}}, {"energy_eV": 3000, "distance_Å": {"r²SCAN": 0.4655, "LDA": 0.4649, "PBE0": 0.4654, "ωB97M-V": 0.4656, "Hartree–Fock": 0.4659, "ZBL": 0.4705, "Kr–C": 0.4611, "Molière": 0.4951}, "formulas'_errors_in_%_of_r²SCAN's_distance": {"ZBL": 1.1, "Kr–C": -0.9, "Molière": 6.4}, "of_the_methods_but_Hartree–Fock": {"spread_in_%_of_r²SCAN's_distance": 0.1, "against_ZBL": "all stop the atoms closer together"}}]}, "momentum_transfer_cross_section": {"about": "The classical scattering integral of 1 − cos θ over the impact area, at that energy in the centre-of-mass frame, by our own quadrature. A calculated curve counts only where it's positive, so the pair's attraction is left out. The nuclear stopping is the energy that the moving atom loses to one at rest, integrated over the impact area, and so is that area times half its loss in a head-on collision. It's for the elements' mean masses, and leaves out electronic stopping.", "values": [{"energy_eV": 100, "area_Å²": {"r²SCAN": 4.88, "LDA": 4.83, "PBE0": 4.89, "ωB97M-V": 4.9, "Hartree–Fock": 4.96, "MP2": 4.87, "CCSD(T)": 4.89, "ZBL": 5.11, "Kr–C": 4.69, "Molière": 5.18}, "formulas'_errors_in_%_of_r²SCAN's_area": {"ZBL": 4.7, "Kr–C": -3.9, "Molière": 6.2}, "nuclear_stopping": {"Ga on Xe": {"energy_in_the_laboratory_eV": 153, "eV_Å²": {"r²SCAN": 338.0, "ZBL": 354.0}}, "Xe on Ga": {"energy_in_the_laboratory_eV": 288, "eV_Å²": {"r²SCAN": 637.0, "ZBL": 667.0}}}}, {"energy_eV": 300, "area_Å²": {"r²SCAN": 3.0, "LDA": 2.98, "PBE0": 3.0, "ωB97M-V": 3.01, "Hartree–Fock": 3.02, "MP2": 3.0, "CCSD(T)": 3.0, "ZBL": 3.13, "Kr–C": 2.95, "Molière": 3.38}, "formulas'_errors_in_%_of_r²SCAN's_area": {"ZBL": 4.4, "Kr–C": -1.7, "Molière": 12.6}, "nuclear_stopping": {"Ga on Xe": {"energy_in_the_laboratory_eV": 459, "eV_Å²": {"r²SCAN": 624.0, "ZBL": 651.0}}, "Xe on Ga": {"energy_in_the_laboratory_eV": 865, "eV_Å²": {"r²SCAN": 1170.0, "ZBL": 1230.0}}}}, {"energy_eV": 1000, "area_Å²": {"r²SCAN": 1.67, "LDA": 1.66, "PBE0": 1.67, "ωB97M-V": 1.67, "Hartree–Fock": 1.68, "ZBL": 1.7, "Kr–C": 1.62, "Molière": 1.91}, "formulas'_errors_in_%_of_r²SCAN's_area": {"ZBL": 2.0, "Kr–C": -3.0, "Molière": 14.8}, "nuclear_stopping": {"Ga on Xe": {"energy_in_the_laboratory_eV": 1531, "eV_Å²": {"r²SCAN": 1160.0, "ZBL": 1180.0}}, "Xe on Ga": {"energy_in_the_laboratory_eV": 2883, "eV_Å²": {"r²SCAN": 2180.0, "ZBL": 2220.0}}}}, {"energy_eV": 3000, "area_Å²": {"r²SCAN": 0.873, "LDA": 0.87, "PBE0": 0.873, "ωB97M-V": 0.873, "Hartree–Fock": 0.875, "ZBL": 0.894, "Kr–C": 0.856, "Molière": 1.01}, "formulas'_errors_in_%_of_r²SCAN's_area": {"ZBL": 2.4, "Kr–C": -1.9, "Molière": 15.4}, "nuclear_stopping": {"Ga on Xe": {"energy_in_the_laboratory_eV": 4593, "eV_Å²": {"r²SCAN": 1820.0, "ZBL": 1860.0}}, "Xe on Ga": {"energy_in_the_laboratory_eV": 8649, "eV_Å²": {"r²SCAN": 3420.0, "ZBL": 3500.0}}}}]}, "electronic_states": {"about": "In r²SCAN. The screening is the energy as a share of the bare nuclei's repulsion. The spin is the excess of electrons with one spin over those with the other, or 2S. Where S² is well over S(S + 1), the determinant mixes several spin states, and its spin needn't be the true ground state's. Other methods' spins are given where their lowest configuration's differs. A dipole is positive if the second atom's end is. The next configuration's energy is over the lowest's, and is given only where one that was run lies within 1 eV. It has to differ in its numbers of σ, π, δ or φ electrons, or of doubly filled orbitals.", "values": [{"distance_Å": 0.3, "screening": 0.124, "electrons": "32 σ, 36 π, 13 δ, 4 φ", "spin": 1, "S²": 0.75, "highest_filled_level_eV": -1.99, "dipole_D": -0.8, "next_configuration_eV": 0.51, "starts_tried": 14}, {"distance_Å": 0.35, "screening": 0.0977, "electrons": "32 σ, 36 π, 13 δ, 4 φ", "spin": 1, "S²": 0.75, "highest_filled_level_eV": -1.93, "dipole_D": -0.46, "starts_tried": 11}, {"distance_Å": 0.4, "screening": 0.0785, "electrons": "32 σ, 36 π, 13 δ, 4 φ", "spin": 1, "S²": 0.75, "highest_filled_level_eV": -1.29, "dipole_D": -0.4, "spin_in_other_methods": {"Hartree–Fock": 3}, "starts_tried": 24}, {"distance_Å": 0.45, "screening": 0.0622, "electrons": "33 σ, 36 π, 14 δ, 2 φ", "spin": 5, "S²": 8.75, "highest_filled_level_eV": -3.29, "dipole_D": -0.38, "starts_tried": 22}, {"distance_Å": 0.5, "screening": 0.0497, "electrons": "34 σ, 36 π, 14 δ, 1 φ", "spin": 3, "S²": 3.75, "highest_filled_level_eV": -3.89, "dipole_D": -1.93, "next_configuration_eV": 0.92, "starts_tried": 27}, {"distance_Å": 0.6, "screening": 0.0334, "electrons": "35 σ, 36 π, 14 δ", "spin": 3, "S²": 3.75, "highest_filled_level_eV": -3.07, "dipole_D": 0.09, "next_configuration_eV": 0.03, "starts_tried": 27}, {"distance_Å": 0.7, "screening": 0.0233, "electrons": "35 σ, 38 π, 12 δ", "spin": 3, "S²": 3.76, "highest_filled_level_eV": -2.53, "dipole_D": 2.24, "spin_in_other_methods": {"LDA": 1, "PBE0": 1, "ωB97M-V": 1, "Hartree–Fock": 1, "MP2": 1, "CCSD(T)": 1}, "next_configuration_eV": 0.02, "starts_tried": 23}, {"distance_Å": 0.8, "screening": 0.0162, "electrons": "36 σ, 37 π, 12 δ", "spin": 1, "S²": 0.8, "highest_filled_level_eV": -2.38, "dipole_D": 1.12, "next_configuration_eV": 0.29, "starts_tried": 19}, {"distance_Å": 0.9, "screening": 0.0112, "electrons": "36 σ, 37 π, 12 δ", "spin": 1, "S²": 0.77, "highest_filled_level_eV": -2.37, "dipole_D": 1.97, "next_configuration_eV": 0.72, "starts_tried": 14}, {"distance_Å": 1.0, "screening": 0.00785, "electrons": "36 σ, 37 π, 12 δ", "spin": 1, "S²": 0.77, "highest_filled_level_eV": -2.43, "dipole_D": 2.91, "next_configuration_eV": 0.97, "starts_tried": 14}, {"distance_Å": 1.1, "screening": 0.00564, "electrons": "36 σ, 37 π, 12 δ", "spin": 1, "S²": 0.76, "highest_filled_level_eV": -2.51, "dipole_D": 3.59, "starts_tried": 13}, {"distance_Å": 1.2, "screening": 0.00415, "electrons": "36 σ, 37 π, 12 δ", "spin": 1, "S²": 0.76, "highest_filled_level_eV": -2.58, "dipole_D": 4.04, "starts_tried": 13}, {"distance_Å": 1.3, "screening": 0.00309, "electrons": "36 σ, 37 π, 12 δ", "spin": 1, "S²": 0.76, "highest_filled_level_eV": -2.63, "dipole_D": 4.35, "starts_tried": 13}, {"distance_Å": 1.4, "screening": 0.00232, "electrons": "36 σ, 37 π, 12 δ", "spin": 1, "S²": 0.76, "highest_filled_level_eV": -2.67, "dipole_D": 4.58, "starts_tried": 13}, {"distance_Å": 1.5, "screening": 0.00174, "electrons": "36 σ, 37 π, 12 δ", "spin": 1, "S²": 0.76, "highest_filled_level_eV": -2.69, "dipole_D": 4.73, "starts_tried": 12}, {"distance_Å": 1.6, "screening": 0.00131, "electrons": "36 σ, 37 π, 12 δ", "spin": 1, "S²": 0.76, "highest_filled_level_eV": -2.7, "dipole_D": 4.8, "starts_tried": 12}, {"distance_Å": 1.8, "screening": 0.00074, "electrons": "36 σ, 37 π, 12 δ", "spin": 1, "S²": 0.76, "highest_filled_level_eV": -2.71, "dipole_D": 4.7, "starts_tried": 12}, {"distance_Å": 2.0, "screening": 0.000416, "electrons": "36 σ, 37 π, 12 δ", "spin": 1, "S²": 0.76, "highest_filled_level_eV": -2.72, "dipole_D": 4.31, "starts_tried": 9}, {"distance_Å": 2.2, "screening": 0.000231, "electrons": "36 σ, 37 π, 12 δ", "spin": 1, "S²": 0.76, "highest_filled_level_eV": -2.75, "dipole_D": 3.74, "starts_tried": 7}, {"distance_Å": 2.4, "screening": 0.000124, "electrons": "36 σ, 37 π, 12 δ", "spin": 1, "S²": 0.76, "highest_filled_level_eV": -2.8, "dipole_D": 3.11, "starts_tried": 6}, {"distance_Å": 2.6, "screening": 6.29e-05, "electrons": "36 σ, 37 π, 12 δ", "spin": 1, "S²": 0.76, "highest_filled_level_eV": -2.86, "dipole_D": 2.51, "starts_tried": 6}, {"distance_Å": 2.8, "screening": 2.84e-05, "electrons": "36 σ, 37 π, 12 δ", "spin": 1, "S²": 0.76, "highest_filled_level_eV": -2.92, "dipole_D": 1.97, "starts_tried": 6}, {"distance_Å": 3.0, "screening": 9.79e-06, "electrons": "36 σ, 37 π, 12 δ", "spin": 1, "S²": 0.76, "highest_filled_level_eV": -2.98, "dipole_D": 1.5, "next_configuration_eV": 0.81, "starts_tried": 6}, {"distance_Å": 3.25, "screening": -1.19e-06, "electrons": "36 σ, 37 π, 12 δ", "spin": 1, "S²": 0.76, "highest_filled_level_eV": -3.04, "dipole_D": 1.04, "next_configuration_eV": 0.51, "starts_tried": 6}]}, "convergence_with_the_basis": [{"distance_Å": 0.45, "r²SCAN_eV": {"double_zeta": 3380.8, "triple_zeta": 3330.7, "quadruple_zeta": 3318.6}, "triple_over_quadruple_in_%": 0.4}, {"distance_Å": 0.9, "r²SCAN_eV": {"double_zeta": 303.1, "triple_zeta": 299.6, "quadruple_zeta": 298.9}, "triple_over_quadruple_in_%": 0.3}, {"distance_Å": 1.5, "r²SCAN_eV": {"double_zeta": 28.26, "triple_zeta": 28.04, "quadruple_zeta": 27.87}, "triple_over_quadruple_in_%": 0.6}, {"distance_Å": 2.2, "r²SCAN_eV": {"double_zeta": 2.576, "triple_zeta": 2.528, "quadruple_zeta": 2.508}, "triple_over_quadruple_in_%": 0.8}], "against_VASP": {"about": "How close VASP's PAW files can come. These are other runs than those above: r²SCAN without spin and with Fermi smearing of 0.3 eV, for the pair and its atoms, so that both codes treat spin and occupations alike. The values are free energies. VASP had its PBE-made files, a cubic box of 11 Å and the stated cutoff. Its error is against PySCF with all electrons, and includes those of its frozen cores, its overlapping spheres, its cutoff and its box, and that of PySCF's basis. The box's reached 3.5% in tests with Cs, at 3 eV. VASP's error is given as a percentage only where the all-electron repulsion is over 3 eV. A null is a run that didn't converge or finish, as VASP's may not where its spheres overlap far.", "values": [{"distance_Å": 1.0, "all_electrons_eV": 189.2, "VASP_eV": {"Ga and Xe at 400 eV": 105.6, "Ga_d and Xe at 400 eV": 299.3, "Ga_sv_GW and Xe_sv_GW at 900 eV": 216.3}, "error_in_%": {"Ga and Xe at 400 eV": -44.2, "Ga_d and Xe at 400 eV": 58.2, "Ga_sv_GW and Xe_sv_GW at 900 eV": 14.4}}, {"distance_Å": 1.1, "all_electrons_eV": 123.6, "VASP_eV": {"Ga and Xe at 400 eV": 84.61, "Ga_d and Xe at 400 eV": 199.1, "Ga_sv_GW and Xe_sv_GW at 900 eV": 134.7}, "error_in_%": {"Ga and Xe at 400 eV": -31.6, "Ga_d and Xe at 400 eV": 61.0, "Ga_sv_GW and Xe_sv_GW at 900 eV": 8.9}}, {"distance_Å": 1.2, "all_electrons_eV": 83.31, "VASP_eV": {"Ga and Xe at 400 eV": 66.38, "Ga_d and Xe at 400 eV": 129.9, "Ga_sv_GW and Xe_sv_GW at 900 eV": 88.72}, "error_in_%": {"Ga and Xe at 400 eV": -20.3, "Ga_d and Xe at 400 eV": 56.0, "Ga_sv_GW and Xe_sv_GW at 900 eV": 6.5}}, {"distance_Å": 1.3, "all_electrons_eV": 57.31, "VASP_eV": {"Ga and Xe at 400 eV": 51.1, "Ga_d and Xe at 400 eV": 83.63, "Ga_sv_GW and Xe_sv_GW at 900 eV": 60.05}, "error_in_%": {"Ga and Xe at 400 eV": -10.8, "Ga_d and Xe at 400 eV": 45.9, "Ga_sv_GW and Xe_sv_GW at 900 eV": 4.8}}, {"distance_Å": 1.4, "all_electrons_eV": 39.91, "VASP_eV": {"Ga and Xe at 400 eV": 38.66, "Ga_d and Xe at 400 eV": 53.61, "Ga_sv_GW and Xe_sv_GW at 900 eV": 41.06}, "error_in_%": {"Ga and Xe at 400 eV": -3.1, "Ga_d and Xe at 400 eV": 34.3, "Ga_sv_GW and Xe_sv_GW at 900 eV": 2.9}}, {"distance_Å": 1.5, "all_electrons_eV": 27.99, "VASP_eV": {"Ga and Xe at 400 eV": 28.78, "Ga_d and Xe at 400 eV": 34.62, "Ga_sv_GW and Xe_sv_GW at 900 eV": 28.34}, "error_in_%": {"Ga and Xe at 400 eV": 2.8, "Ga_d and Xe at 400 eV": 23.7, "Ga_sv_GW and Xe_sv_GW at 900 eV": 1.3}}, {"distance_Å": 1.6, "all_electrons_eV": 19.71, "VASP_eV": {"Ga and Xe at 400 eV": 21.09, "Ga_d and Xe at 400 eV": 22.77, "Ga_sv_GW and Xe_sv_GW at 900 eV": 19.78}, "error_in_%": {"Ga and Xe at 400 eV": 7.0, "Ga_d and Xe at 400 eV": 15.5, "Ga_sv_GW and Xe_sv_GW at 900 eV": 0.3}}, {"distance_Å": 1.8, "all_electrons_eV": 9.877, "VASP_eV": {"Ga and Xe at 400 eV": 10.9, "Ga_d and Xe at 400 eV": 10.61, "Ga_sv_GW and Xe_sv_GW at 900 eV": 9.847}, "error_in_%": {"Ga and Xe at 400 eV": 10.3, "Ga_d and Xe at 400 eV": 7.4, "Ga_sv_GW and Xe_sv_GW at 900 eV": -0.3}}, {"distance_Å": 2.0, "all_electrons_eV": 5.0, "VASP_eV": {"Ga and Xe at 400 eV": 5.489, "Ga_d and Xe at 400 eV": 5.293, "Ga_sv_GW and Xe_sv_GW at 900 eV": 4.982}, "error_in_%": {"Ga and Xe at 400 eV": 9.8, "Ga_d and Xe at 400 eV": 5.9, "Ga_sv_GW and Xe_sv_GW at 900 eV": -0.4}}, {"distance_Å": 2.2, "all_electrons_eV": 2.537, "VASP_eV": {"Ga and Xe at 400 eV": 2.748, "Ga_d and Xe at 400 eV": 2.688, "Ga_sv_GW and Xe_sv_GW at 900 eV": 2.53}}]}, "run_times": ["a free atom's levels in PySCF, in r²SCAN and then Hartree–Fock, to choose its frozen core, 2 runs (1 atoms): 3 to 4 s each on 16 vCPUs (AMD EPYC).", "all-electron runs of a free atom in PySCF: a search of its configurations in r²SCAN, and then LDA, PBE0, ωB97M-V, Hartree–Fock, MP2 and CCSD(T), 2 runs (1 atoms): 23 to 33 s each on 16 vCPUs (AMD EPYC).", "all-electron runs of the pair at each distance in PySCF: a search of its configurations in r²SCAN, and then LDA, PBE0, ωB97M-V, Hartree–Fock, MP2 and CCSD(T) (2 atoms): 4,451 s on 32 vCPUs (AMD EPYC).", "a search of the pair's configurations, in all-electron Hartree–Fock in PySCF (2 atoms): 945 s on 16 vCPUs (AMD EPYC).", "all-electron r²SCAN single points without spin in PySCF, of the pair and its atoms (2 atoms): 110 s on 16 vCPUs (AMD EPYC)."]}